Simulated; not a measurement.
{"formula": "Y2AuO4", "space_group": "I4/mmm", "property": "optical response and colour of a metal", "method": {"name": "r²SCAN", "program": "dft", "known_error": "In our tests on 21 metals, its reflectance near 633 nm missed the measured one by 4 percentage points in the median, but by 19 to 28 in copper, TiN and AuAl₂, and in an earlier test by 38 in VN."}, "notes": ["The spectrum is that of independent particles, without local fields or spin–orbit coupling. The free electrons' damping isn't calculated, but taken as 0.1 eV. The transitions between bands are smeared by 0.1 eV, and their lifetimes, which would smooth peaks and dips, are left out.", "A reflectance is a flat surface's at normal incidence, and the colour is that of its mirror reflection in daylight. They and ε are means over polarisations. The film is free-standing and has that mean ε, and the sunlight is AM1.5G. The sphere is far smaller than the wavelength, and a value for a range is a mean over photon energy. The dip is the lowest clear local minimum from 390 to 750 nm, and its place is only rough.", "The lowest plasmon is taken as the first energy at which ε₁ rises through zero with an ε₂ under 2, or under 5 if that zero is sharp. The strongest peak of energy loss can lie far higher."], "structure": {"cell": {"a": 4.054, "c": 11.536}, "sites": [["Y", "4e", 0, 0, 0.3428], ["Au", "2a", 0, 0, 0], ["O", "4c", 0, 0.5, 0], ["O", "4d", 0, 0.5, 0.25]], "relaxed_in": "r²SCAN", "starting_structure": "a guess, made by putting other elements into a known structure and scaling its cell"}, "values": {"unscreened_plasma_energy_of_free_electrons_eV": 4.07, "least_unscreened_plasma_energy_over_polarisations_eV": 0.01, "polarisation_of_plasmon_and_onset": "across c", "lowest_plasmon_eV": 2.1, "interband_onset_eV": 3.26, "width_of_clear_window_above_plasmon_eV": 1.16, "reflectance_percent": {"450 nm": 10, "550 nm": 5, "633 nm": 51, "650 nm": 55}, "permittivity_at_633_nm": {"ε1": 0.89, "ε2": 0.24}, "dip_in_reflectance": {"wavelength_nm": 540, "reflectance_percent": 5}, "interband_ε2": {"0.5 eV": 0.0, "0.75 eV": 0.0, "1 eV": 0.0, "1.25 eV": 0.0, "1.5 eV": 0.0, "2 eV": 0.03, "3 eV": 0.13, "5 eV": 1.8}, "colour_CIELAB": {"L*": 44, "a*": 50, "b*": 13, "C*": 52}, "sunlight_absorbed_by_an_opaque_piece_percent": 55, "daylight_through_a_10_nm_film_percent": 97, "width_of_hyperbolic_range_eV": 1.74, "absorption_of_a_small_sphere_in_water_um2_per_um3": {"400 to 700 nm": 4.4, "700 to 1350 nm": 32}, "mean_interband_ε2_from_800_to_2500_nm": 0.0}, "ground_state": {"method": "r²SCAN", "program": "dft", "energy_above_hull_meV_per_atom": 234, "magnetic_order": "none"}, "notes_on_the_results": {"notes": ["The free electrons' plasma energy is 4.07 eV (5.0 across c and 0.0 along c). The plasmon is given for light polarised across c, where the crystal conducts best. With the transitions between bands, the lowest plasmon lies at 2.10 eV, where that polarisation's ε₁ rises through zero and ε₂, with the free electrons' part, is 0.32. By axis, the lowest plasmons are: 2.10 eV across c and none under 8 eV along c.", "Up to 8 eV, the mean ε₂ of the transitions between bands has a local peak of 3.1 at 3.8 eV. For light polarised across c, the ε₂ of the transitions between bands first reaches 1 at 3.26 eV. It stays under 1 from the plasmon up to 3.26 eV, which is a clear window of 1.16 eV.", "At 633 nm, by axis, ε is −0.95 + 0.35i across c and 4.6 + 0.02i along c. Depending on the polarisation, it reflects 70% across c and 13% along c, a contrast of 57 points.", "Between 0.5 and 5 eV, a small sphere of it in water absorbs with its most prominent peak at 1.67 eV, where its cross-section for each volume is 221 μm² per μm³ and ε is −3.5 + 0.54i for the polarisation that absorbs most. The sphere's plasmon needs ε₁ near −3.5 and a small ε₂.", "From 0.3 eV, the lowest energy that is looked at, to 2.04 eV the crystal is hyperbolic: ε₁ is negative for one polarisation and positive for another, and in both larger in size than ε₂. The loss matters least at 1.25 eV, where ε is −11 + 1.3i across c and 4.4 + 0.00i along c. Its upper end is set by the negative ε₁, and just beyond it ε is −0.32 + 0.33i across c."]}, "run_times": {"this_property": ["r²SCAN single point with independent-particle optics (7 atoms, 800 k-points, 41 empty bands): 8.9 min on 4 vCPUs (AMD EPYC)."]}}